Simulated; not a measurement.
{"formula": "BaAg2SiSe4", "space_group": "I-42m", "property": "phonon spectrum", "method": {"name": "harmonic phonons by finite displacements in r²SCAN+rVV10", "program": "Our DFT code for the forces and phonopy 4.13 for the interpolation, with our own scripts for the force constants and sums", "known_error": "In our tests of r²SCAN, 11 of 136 crystals with a measured structure had an imaginary mode, and in 7 crystals whose lowest mode was at 20i to 73i cm⁻¹, VASP's lay within 9 cm⁻¹ of it."}, "notes": ["The force constants are from frozen waves at 4 distinct wavevectors, on a superlattice that is at least 12 Å across.", "The LO–TO splitting is from Born charges and ε∞ found by perturbation theory in our DFT code with r²SCAN.", "The optical frequencies at Γ are without the shift of the longitudinal modes.", "The zone's boundary is listed only where a wave doubles the cell.", "The dispersion's lines are in the reciprocal axes of the conventional cell, and run from Γ up to the wave that doubles the primitive cell. A point with * is interpolated, which is least sure for the lowest branches, and can make a real mode imaginary. At ζ = 0 the longitudinal modes have their shift for that direction.", "A negative frequency is an imaginary one.", "Wavevectors q are in the reciprocal axes of the conventional cell.", "The remaining notes are on the crystal's structure and ground state.", "r²SCAN+rVV10 puts Cu's and Ag's filled d levels too high, so such a compound's gap is typically 0.6 to 1.1 eV too narrow, and can close."], "caution": "Some of these results are doubtful; see the notes after them.", "structure": {"cell": {"a": 7.073, "c": 8.221}, "sites": [["Ag", "4d", 0, 0.5, 0.25], ["Ba", "2a", 0, 0, 0], ["Si", "2b", 0, 0, 0.5], ["Se", "8i", 0.1887, 0.1887, 0.3458]], "relaxed_in": "r²SCAN+rVV10", "starting_structure": "a calculated one from the Open Quantum Materials Database"}, "values": {"has_imaginary_modes": true, "most_imaginary_frequency_cm-1": -15, "most_imaginary_at": "Γ", "highest_frequency_cm-1": 428, "optical_frequencies_at_gamma_cm-1": [-15, 35, 35, 48, 78, 78, 101, 106, 106, 116, 126, 126, 143, 149, 164, 180, 180, 227, 402, 413, 413], "highest_longitudinal_frequency_at_gamma_cm-1": 428, "frequencies_at_zone_boundary_cm-1": {"q = (1/2, 1/2, 0)": [19, 25, 36, 37, 44, 45, 72, 82, 83, 92, 96, 111, 113, 120, 127, 155, 156, 160, 171, 173, 230, 415, 417, 423], "q = (1/2, 0, 1/2)": [22, 27, 44, 47, 53, 63, 67, 73, 75, 92, 94, 96, 113, 125, 131, 146, 160, 162, 170, 179, 230, 409, 421, 426], "q = (0, 0, 1)": [24, 37, 37, 38, 70, 70, 74, 74, 74, 94, 94, 102, 102, 123, 140, 140, 155, 164, 174, 174, 228, 424, 426, 426]}, "dispersion_cm-1": {"(ζ, 0, 0)": {"ζ = 0": [-15, 0, 0, 0, 35, 35, 48, 78, 78, 101, 106, 116, 121, 126, 130, 143, 149, 164, 180, 184, 227, 402, 413, 428], "ζ = 1/4*": [-9, 18, 28, 38, 43, 45, 47, 75, 78, 98, 108, 108, 111, 125, 125, 146, 160, 162, 175, 183, 228, 405, 415, 426], "ζ = 1/2*": [13, 30, 37, 46, 61, 62, 67, 68, 77, 92, 96, 102, 108, 127, 128, 146, 158, 167, 168, 178, 230, 413, 420, 424], "ζ = 3/4*": [24, 26, 39, 53, 55, 71, 73, 75, 75, 87, 90, 105, 121, 123, 132, 135, 158, 167, 171, 174, 230, 420, 424, 425], "ζ = 1": [24, 37, 37, 38, 70, 70, 74, 74, 74, 94, 94, 102, 102, 123, 140, 140, 155, 164, 174, 174, 228, 424, 426, 426]}, "(ζ, ζ, 0)": {"ζ = 0": [-15, 0, 0, 0, 35, 35, 48, 78, 78, 101, 106, 116, 121, 126, 130, 143, 149, 164, 180, 184, 227, 402, 413, 428], "ζ = 1/8*": [-13, 14, 16, 34, 35, 40, 48, 75, 80, 101, 106, 110, 117, 122, 129, 145, 156, 164, 179, 181, 227, 404, 414, 427], "ζ = 1/4*": [3, 26, 31, 36, 38, 62, 63, 65, 82, 96, 98, 106, 110, 124, 126, 148, 163, 165, 174, 177, 228, 408, 418, 423], "ζ = 3/8*": [14, 31, 36, 38, 41, 47, 74, 81, 87, 88, 91, 110, 110, 123, 125, 153, 160, 164, 170, 174, 229, 413, 419, 422], "ζ = 1/2": [19, 25, 36, 37, 44, 45, 72, 82, 83, 92, 96, 111, 113, 120, 127, 155, 156, 160, 171, 173, 230, 415, 417, 423]}, "(0, 0, ζ)": {"ζ = 0": [-15, 0, 0, 0, 35, 35, 49, 78, 78, 106, 106, 116, 118, 126, 126, 143, 149, 169, 180, 180, 227, 413, 413, 423], "ζ = 1/4*": [-11, 14, 14, 26, 39, 39, 52, 77, 77, 103, 106, 106, 126, 126, 126, 135, 154, 168, 180, 180, 227, 416, 416, 421], "ζ = 1/2*": [12, 24, 24, 33, 50, 50, 70, 76, 76, 90, 103, 103, 121, 128, 130, 130, 159, 164, 178, 178, 228, 419, 421, 421], "ζ = 3/4*": [21, 33, 33, 36, 63, 63, 75, 75, 78, 93, 98, 98, 108, 126, 136, 136, 159, 163, 176, 176, 228, 421, 425, 425], "ζ = 1": [24, 37, 37, 38, 70, 70, 74, 74, 74, 94, 94, 102, 102, 123, 140, 140, 155, 164, 174, 174, 228, 424, 426, 426]}}, "density_of_states": {"bin_width_cm-1": 25, "percent_of_modes": [5, 13, 13, 13, 12, 9, 14, 3, 0, 4, 0, 0, 0, 0, 0, 0, 10, 2], "percent_imaginary": 0.3}, "mean_frequency_cm-1": null, "zero_point_energy_meV_per_atom": null, "vibrational_entropy_J_per_K_mol_atoms": null, "isochoric_heat_capacity_J_per_K_mol_atoms": null}, "ground_state": {"method": "r²SCAN+rVV10", "program": "our DFT code", "energy_above_hull_meV_per_atom": 0, "magnetic_order": "none"}, "notes_on_the_results": {"notes": ["There are imaginary modes at 1 of the 4 wavevectors that were calculated. The lowest calculated mode is 15i cm⁻¹ at Γ. It has 100% of its kinetic energy on Ag, and moves the atoms mostly along c. Ag moves furthest. So the crystal would probably distort at 0 K, unless zero-point motion prevents it. Heat can make such a structure stable, which harmonic phonons can't show.", "The sums over the modes don't count as values, since they need every mode to be real. With every imaginary mode, which is 0.3% of all, taken as a real one of the same size, the sums over the zone give a mean frequency of 142 cm⁻¹, a zero-point energy of 26.4 meV per atom, and at 298 K an entropy of 43.0 and a heat capacity of 23.5 J/(K·mol of atoms). The lowest gap in the spectrum runs from 184 to 227 cm⁻¹."]}, "run_times": {"this_property": ["Our DFT code, r²SCAN+rVV10 single point (8 atoms, 256 k-points): 22 s on 4 vCPUs (AMD EPYC).", "Our DFT code, r²SCAN+rVV10 single point, 34 runs: from 15 s (8 atoms, 256 k-points) to 43 s (16 atoms, 128 k-points) on 16 vCPUs (AMD EPYC), summing to 17 min.", "Our DFT code, r²SCAN DFPT permittivity and Born charges with their ground state (8 atoms, 5×5×5 k-mesh, further k-points of its own for the field's response): 22 s on 16 vCPUs (AMD EPYC).", "phonopy, phonon spectrum and thermal properties from given force constants (8 atoms): 2 s on 4 vCPUs (Intel Xeon).", "phonopy, phonon density of states from given force constants (8 atoms): 1 s on 4 vCPUs (Intel Xeon).", "phonopy, phonon dispersion from given force constants (8 atoms): 2 s on 4 vCPUs (Intel Xeon).", "Together these used 4.7 vCPU-hours."]}}